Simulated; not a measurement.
{"material": "amorphous Al₇₂Sr₁₅B₁₃ oxide", "family": "silicate glasses and oxynitrides", "design": {"base": "Al", "second": "Sr", "second_percent": 15, "third": "B", "third_percent": 13, "fourth": null, "fourth_percent": 0, "nitrogen": 0}, "nominal_atomic_percent": {"Al": 29.69, "B": 5.36, "O": 58.76, "Sr": 6.19}, "method": "One cell of this glass, which learned potentials quenched from the melt and DFT then relaxed. One cell's values scatter about the glass's. Springs kept the hot anions from pairing. So fast a quench leaves more disorder than a real glass has, and the composition may really crystallise or unmix. VASP then calculated the cells in r²SCAN+rVV10 at one k-point, without spin. A cell counts as relaxed if no force is over 0.15 eV/Å. A learned potential proposes how the ions follow a strain or a field, and directions in which it slides are pinned. That can leave one cell's modulus a fifth too high. The moduli are Voigt's averages, an upper bound. Neighbours are counted within 1.32 times the cation's usual distance to its three nearest anions, and their means are over the cations. The mean bond length averages each kind of bond's median. The formation energy is from the elements' crystals and molecules, whose runs had their own cutoff and k-meshes, with no correction. The electrons' responses are plain r²SCAN's. The spectrum is of independent electrons on a finer mesh, with the empty bands raised by HSE06's shift. Tauc's line is fitted where α is 30,000 to 200,000 per cm, and no gap is given where it ends well below the cells' lowest transitions. The index is at 633 nm, from ε∞ in a finite field, with that spectrum's dispersion.", "check_against_measurements": {"summary": "Against measurements on dense films and bulk glasses of oxides and oxynitrides, this method's mean error, and its root-mean-square error in a change, were: density 1% low and 5% (45 cases); Young's modulus 18% low and 21% (29 cases); index 1% high and 3% (34 cases); dielectric constant κ 3% low and 37% (76 cases); Tauc gap 13% low and 23% (31 cases, and 1 with no value). Over amorphous materials of all sorts, they were 1% high and 2% for 50 bond lengths, and 1% high and 13% for 53 coordination numbers. No formation energy or thermal conductivity was compared.", "properties": {"density": {"bar": "met", "least_change_taken_as_resolved": "12%"}, "Young's modulus": {"bar": "missed, with an error in a change of 21% (23% among films), against a bar of 11% and 64% for predicting no change", "least_change_taken_as_resolved": "26%"}, "refractive index": {"bar": "missed, with an error in a change of 4.1% among films, against a bar of 3.5% and 19% for predicting no change", "least_change_taken_as_resolved": "7%"}, "dielectric constant κ": {"bar": "missed, with an error in a change of 37% (45% among films), against a bar of 15% and 90% for predicting no change", "least_change_taken_as_resolved": "45%"}, "Tauc gap": {"bar": "missed, with an error in a change of 23%, against a bar of 9% and 39% for predicting no change", "least_change_taken_as_resolved": "26%"}, "mean bond length": {"bar": "missed, with an error in a change of 2.7% among films, against a bar of 2% and 22% for predicting no change", "least_change_taken_as_resolved": "4%"}, "mean coordination number": {"bar": "missed, with an error in a change of 13% (15% among films), against a bar of 10% and 69% for predicting no change", "least_change_taken_as_resolved": "17%"}}}, "atoms_in_the_cell": {"Al": 29, "B": 5, "O": 57, "Sr": 6}, "density_g_per_cm3": 3.115, "youngs_modulus_gpa": 100.871, "mean_coordination": 4.375, "mean_bond_length_angstrom": 1.927, "formation_energy_ev_per_atom": -3.173, "static_dielectric_constant": 7.247, "refractive_index": 1.636, "tauc_gap_ev": 5.583, "bulk_modulus_gpa": 85.158, "shear_modulus_gpa": 38.72, "electronic_dielectric_constant": 2.637, "hse06_gap_between_levels_at_gamma_ev": 5.091, "failures": [], "structure_from_the_learned_potential": {"cubic_cell_side_angstrom": 10.666, "positions_angstrom": {"Al": [[9.189, 9.813, 4.359], [1.476, 10.341, 3.999], [7.061, 0.261, 8.275], [8.371, 8.46, 7.201], [4.253, 9.533, 2.639], [10.56, 5.592, 2.887], [7.645, 3.462, 7.734], [3.318, 7.562, 6.363], [7.539, 3.273, 4.405], [5.088, 7.172, 0.67], [0.21, 8.159, 8.846], [6.675, 8.815, 3.164], [2.313, 10.35, 7.301], [5.498, 9.828, 10.623], [5.488, 3.905, 0.7], [5.17, 8.516, 8.072], [10.511, 2.457, 3.118], [0.338, 2.03, 10.468], [3.361, 1.449, 9.879], [2.612, 1.16, 2.061], [3.235, 4.591, 10.251], [10.15, 0.216, 8.101], [9.911, 4.222, 5.718], [6.31, 6.219, 7.218], [7.554, 5.782, 2.017], [5.872, 1.679, 2.636], [3.963, 3.662, 3.604], [2.956, 6.8, 3.331], [8.271, 2.832, 1.494]], "B": [[10.375, 3.787, 8.442], [2.111, 6.239, 8.338], [1.851, 3.91, 1.893], [10.278, 1.596, 5.648], [6.979, 6.093, 4.323]], "O": [[4.744, 6.959, 7.163], [0.672, 3.272, 9.258], [1.97, 4.63, 0.777], [4.615, 5.445, 0.311], [4.351, 0.783, 2.652], [0.123, 9.283, 3.888], [10.123, 8.444, 10.37], [0.776, 9.641, 7.949], [6.965, 1.911, 7.847], [1.554, 7.064, 9.288], [9.057, 3.778, 8.794], [9.538, 0.801, 4.868], [5.246, 3.324, 2.344], [10.132, 0.773, 9.702], [10.039, 5.478, 4.569], [6.882, 6.192, 5.617], [2.497, 9.943, 2.545], [9.273, 5.829, 1.763], [7.08, 7.093, 3.375], [0.081, 4.379, 7.241], [4.123, 0.151, 0.001], [8.099, 9.765, 3.026], [2.811, 7.817, 4.748], [2.17, 0.041, 5.574], [8.812, 3.043, 3.204], [4.949, 8.265, 9.876], [3.732, 5.339, 3.649], [10.593, 1.458, 6.953], [3.831, 7.681, 1.961], [6.706, 4.859, 8.164], [5.772, 9.219, 1.597], [9.94, 2.268, 1.204], [7.279, 4.206, 0.878], [8.609, 10.128, 7.803], [7.122, 1.536, 1.438], [6.994, 7.672, 8.001], [6.5, 1.914, 4.259], [0.085, 2.779, 5.015], [6.935, 10.402, 9.92], [1.246, 6.689, 2.828], [2.773, 2.998, 2.359], [3.447, 9.014, 7.393], [8.682, 8.644, 5.522], [5.828, 10.022, 7.458], [6.79, 6.81, 0.823], [2.004, 6.574, 7.011], [2.863, 1.126, 8.208], [7.088, 4.875, 3.647], [1.948, 1.498, 0.37], [0.692, 3.999, 2.652], [9.709, 7.436, 7.774], [4.205, 3.056, 10.245], [2.79, 5.096, 8.663], [1.068, 1.179, 3.077], [8.261, 3.626, 5.997], [5.271, 9.313, 4.078], [3.824, 2.84, 5.098]], "Sr": [[0.282, 7.476, 5.481], [8.762, 10.266, 0.714], [1.446, 8.187, 1.006], [4.881, 0.655, 5.581], [8.443, 6.203, 9.774], [2.283, 3.173, 6.858]]}}, "structure_relaxed_by_dft": {"cubic_cell_side_angstrom": 10.663, "positions_angstrom": {"Al": [[9.178, 9.816, 4.358], [1.472, 10.349, 4.003], [7.063, 0.249, 8.276], [8.358, 8.449, 7.196], [4.249, 9.537, 2.639], [10.556, 5.606, 2.885], [7.646, 3.461, 7.74], [3.32, 7.571, 6.349], [7.54, 3.261, 4.407], [5.072, 7.161, 0.665], [0.204, 8.144, 8.829], [6.668, 8.812, 3.171], [2.307, 10.343, 7.304], [5.505, 9.816, 10.625], [5.493, 3.901, 0.683], [5.167, 8.506, 8.07], [10.513, 2.474, 3.122], [0.349, 2.025, 10.469], [3.364, 1.444, 9.875], [2.616, 1.171, 2.069], [3.229, 4.583, 10.237], [10.143, 0.215, 8.11], [9.91, 4.233, 5.723], [6.304, 6.206, 7.223], [7.543, 5.78, 2.027], [5.876, 1.676, 2.622], [3.973, 3.663, 3.592], [2.957, 6.807, 3.322], [8.282, 2.833, 1.484]], "B": [[10.386, 3.786, 8.438], [2.109, 6.235, 8.327], [1.852, 3.921, 1.898], [10.254, 1.602, 5.661], [6.984, 6.09, 4.339]], "O": [[4.745, 6.958, 7.144], [0.684, 3.259, 9.254], [1.968, 4.625, 0.77], [4.605, 5.438, 0.305], [4.353, 0.785, 2.64], [0.117, 9.294, 3.881], [10.097, 8.419, 10.353], [0.768, 9.632, 7.941], [6.98, 1.901, 7.856], [1.553, 7.062, 9.282], [9.062, 3.779, 8.791], [9.515, 0.795, 4.89], [5.246, 3.324, 2.327], [10.147, 0.751, 9.722], [10.043, 5.484, 4.568], [6.914, 6.193, 5.637], [2.496, 9.949, 2.553], [9.264, 5.852, 1.771], [7.071, 7.09, 3.384], [0.096, 4.385, 7.237], [4.128, 0.14, 10.647], [8.09, 9.761, 3.024], [2.813, 7.831, 4.735], [2.161, 0.047, 5.58], [8.806, 3.038, 3.2], [4.945, 8.258, 9.873], [3.728, 5.34, 3.638], [10.573, 1.467, 6.97], [3.822, 7.687, 1.952], [6.693, 4.846, 8.174], [5.771, 9.222, 1.604], [9.959, 2.288, 1.208], [7.282, 4.211, 0.878], [8.608, 10.112, 7.805], [7.126, 1.541, 1.42], [6.988, 7.663, 8.008], [6.503, 1.901, 4.246], [0.069, 2.782, 5.015], [6.944, 10.379, 9.918], [1.25, 6.697, 2.82], [2.772, 3.002, 2.364], [3.446, 9.015, 7.392], [8.66, 8.646, 5.516], [5.833, 10.009, 7.453], [6.772, 6.806, 0.835], [2.006, 6.584, 6.998], [2.855, 1.123, 8.205], [7.085, 4.868, 3.66], [1.957, 1.492, 0.375], [0.694, 4.016, 2.664], [9.7, 7.423, 7.756], [4.206, 3.049, 10.238], [2.784, 5.087, 8.648], [1.07, 1.192, 3.086], [8.262, 3.624, 6.001], [5.264, 9.308, 4.083], [3.839, 2.835, 5.085]], "Sr": [[0.278, 7.483, 5.474], [8.76, 10.241, 0.722], [1.425, 8.217, 1.006], [4.885, 0.648, 5.582], [8.451, 6.218, 9.796], [2.291, 3.164, 6.835]]}}, "run_times": ["melt and quench on the learned potential PET-MAD-S 1.6 (with VASP's single points, to correct its pressure), 6 runs (97 to 102 atoms): 5,754 to 8,146 s each on 4 vCPUs (AMD EPYC).", "r²SCAN+rVV10 relaxation in VASP, 6 runs (97 to 102 atoms): 227 to 1,111 s each on 16 vCPUs (AMD EPYC, Intel Xeon).", "r²SCAN response to a field in VASP, 4 runs (97 to 102 atoms): 526 to 1,645 s each on 16 vCPUs (AMD EPYC, Intel Xeon).", "r²SCAN+rVV10 force constants in VASP, 4 runs (97 to 102 atoms): 552 to 1,318 s each on 16 vCPUs (AMD EPYC).", "r²SCAN+rVV10 elastic constants in VASP, 6 runs (97 to 102 atoms): 781 to 1,950 s each on 16 vCPUs (AMD EPYC, Intel Xeon).", "HSE06 levels in VASP, 4 runs (97 to 102 atoms): 88 to 175 s each on 16 vCPUs (AMD EPYC, Intel Xeon).", "r²SCAN optical spectrum in VASP, 4 runs (97 to 102 atoms): 530 to 826 s each on 16 vCPUs (AMD EPYC, Intel Xeon)."]}